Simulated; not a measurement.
{"formula": "YNbO4", "space_group": "C2/m", "property": "band gap under pressure", "method": {"name": "r²SCAN, from cells of slightly less and more volume with the shape and atoms relaxed, at 0 K", "program": "dft", "known_error": "In our tests of r²SCAN on nine mostly stiff crystals without moments, the gap's dE/d ln V was on average 1.0 eV from the measured one and its dE/dP 7 meV per GPa, though a soft crystal's error per GPa can be many times that."}, "notes": ["The remaining notes are on the crystal's structure and ground state.", "In a wide-gap oxide of Ti, V, Nb, Ta, Mo or W, the gap in r²SCAN is typically 0 to 15% below the measured edge of absorption, by our tests."], "caution": "Some of these results are doubtful; see the notes after them.", "values": {"gap_slope_with_pressure_meV_per_GPa": 12.5, "gap_slope_with_log_volume_eV": -1.84, "least_direct_gap_slope_with_log_volume_eV": null, "hydrostatic_bulk_modulus_GPa": 147}, "structure": {"cell": {"a": 13.476, "b": 3.975, "c": 7.14, "beta": 106.32}, "sites": [["Y", "4i", 0.1956, 0, 0.2866], ["Nb", "4i", 0.0974, 0, 0.7049], ["O", "4i", 0.0486, 0, 0.3682], ["O", "4i", 0.1329, 0, 0.9693], ["O", "4i", 0.2398, 0, 0.6391], ["O", "4i", 0.3778, 0, 0.3107]], "relaxed_in": "r²SCAN", "starting_structure": "a calculated one from the Open Quantum Materials Database"}, "ground_state": {"method": "r²SCAN", "program": "dft", "energy_above_hull_meV_per_atom": 116, "band_gap_eV": 3.84, "magnetic_order": "none"}, "notes_on_the_results": {"notes": ["With 2% less and more volume (steps of 0.02 in ln V), and the shape and atoms relaxed, the pressure changes by +3.08 and −2.81 GPa, which is a bulk modulus of 147 GPa. Each 1% of volume changes a by 0.33%, b by 0.31% and c by 0.43%, and the angles too.", "The r²SCAN gap changes by +40 meV when squeezed and by −34 meV when stretched, so dE/d ln V is −1.84 eV and dE/dP is 12.5 meV per GPa.", "The least direct gap changes by +16 meV when squeezed and by −40 meV when stretched. Those make no single slope. The squeezed side alone gives a dE/d ln V of −0.78 eV and the stretched side −1.98, and neither counts as a result.", "Its elastic constants didn't settle whether the structure is mechanically stable, and these results are for it with its symmetry kept.", "The remaining notes are on the crystal's structure and ground state.", "The crystal lies 116 meV per atom above another structure of this formula, a measured one (COD 1530910) in space group C2/c."]}, "run_times": {"this_property": ["r²SCAN relaxation in a fixed cell, 7 runs (12 atoms, 225 k-points): from 10 s (4 steps) to 17 s (6 steps) on 16 vCPUs (AMD EPYC), summing to 96 s.", "r²SCAN single point with band energies, 3 runs (12 atoms, 60 k-points, bands at 63 k-points): 10 to 14 s each on 4 vCPUs (AMD EPYC), summing to 37 s.", "Together these used 28 vCPU-minutes."]}}